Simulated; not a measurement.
{"formula": "K3Ta2AsSe11", "space_group": "Cc", "property": "relaxed structure and ground state", "method": {"name": "PBE", "program": "dft", "in_general": "The crystal is relaxed with density functional theory in a plane-wave PAW code, using PBE, a GGA functional, with spin. DFT starts from a learned potential's guess (PET-MAD or PET-OMat) where that lies near the starting structure, and from the starting structure too where the guess goes far. A few collinear magnetic orders are tried wherever a moment survives, and the relaxation keeps the starting symmetry unless such an order lowers it. All this is at 0 K, for perfectly ordered crystals, without zero-point energy, spin–orbit coupling, a Hubbard U or long-range dispersion forces."}, "structure": {"cell": {"a": 15.245, "b": 13.484, "c": 10.089, "beta": 99.17}, "sites": [["K", "4a", 0, 0.0683, 0], ["K", "4a", 0.1193, 0.4126, 0.7581], ["K", "4a", 0.2432, 0.0712, 0.6523], ["Ta", "4a", 0.2008, 0.2283, 0.2713], ["Ta", "4a", 0.3855, 0.2963, 0.0897], ["As", "4a", 0.463, 0.1577, 0.8201], ["Se", "4a", 0.0359, 0.1669, 0.6755], ["Se", "4a", 0.0926, 0.3049, 0.0742], ["Se", "4a", 0.1179, 0.3463, 0.4227], ["Se", "4a", 0.1325, 0.0787, 0.3274], ["Se", "4a", 0.2119, 0.2032, 0.0151], ["Se", "4a", 0.3003, 0.4612, 0.0268], ["Se", "4a", 0.3057, 0.4027, 0.2514], ["Se", "4a", 0.3268, 0.253, 0.4807], ["Se", "4a", 0.369, 0.1645, 0.2935], ["Se", "4a", 0.3978, 0.3188, 0.8343], ["Se", "4a", 0.3969, 0.1038, 0.0169]], "relaxed_in": "PBE", "starting_structure": "a measured one from the Crystallography Open Database", "before_relaxation": {"space_group": "Cc", "cell": {"a": 14.924, "b": 12.938, "c": 9.943, "beta": 100.32}, "sites": [["K", "4a", 0, 0.0675, 0], ["K", "4a", 0.1196, 0.4193, 0.7515], ["K", "4a", 0.2468, 0.0768, 0.6657], ["Ta", "4a", 0.2014, 0.2274, 0.272], ["Ta", "4a", 0.3861, 0.2904, 0.0871], ["As", "4a", 0.4651, 0.1494, 0.818], ["Se", "4a", 0.0383, 0.1704, 0.6733], ["Se", "4a", 0.0902, 0.3098, 0.0718], ["Se", "4a", 0.1208, 0.3481, 0.4265], ["Se", "4a", 0.1297, 0.0765, 0.3289], ["Se", "4a", 0.2062, 0.2015, 0.0126], ["Se", "4a", 0.3006, 0.4625, 0.0241], ["Se", "4a", 0.3089, 0.4046, 0.2488], ["Se", "4a", 0.3337, 0.2471, 0.4821], ["Se", "4a", 0.3703, 0.1554, 0.2944], ["Se", "4a", 0.3952, 0.3136, 0.828], ["Se", "4a", 0.4006, 0.0925, 0.0125]]}}, "values": {"volume_Å3_per_atom": 30.11, "density_g_per_cm3": 4.62, "formation_energy_eV_per_atom": -0.735, "band_gap_eV": 1.2, "least_direct_gap_eV": 1.26, "magnetic_order": "none"}, "measured": ["Measured at an unlisted temperature: a = 14.924 Å, b = 12.938 Å, c = 9.943 Å and β = 100.32° (Do and Kanatzidis, Journal of Alloys and Compounds 381, 41, 2004; COD 1536479). The relaxed volume is 8.4% larger. In the measured cell, the relaxed fractional coordinates put every atom within 0.16 Å of its measured place. One K atom's nearest As in the measured crystal lies at 3.89 Å, and in the relaxed one those two lie 4.18 Å apart. Either the calculation or the measurement may be at fault, since published coordinates are often much less sure than the cell."], "notes_on_the_results": {"notes": ["Relaxed K₃Ta₂AsSe₁₁: space group Cc, 34 atoms in the primitive cell, 30.11 Å³ per atom, 4.62 g/cm³", "Neighbours: K1 has 10 Se at 3.42 to 3.96 Å [1 more Se at 4.22 Å]. K2 has 9 Se at 3.50 to 4.03 Å [2 more Se at 4.23 to 4.24 Å]. K3 has 9 Se at 3.32 to 4.16 Å and 1 As at 3.69 Å [1 more Se at 4.32 Å]. Ta1 and Ta2 have 7 Se at 2.37 to 2.92 Å [distorted TaSe₇ pentagonal bipyramid]. As has 3 Se (1 at 2.40, 1 at 2.42 and 1 at 2.47 Å) and 1 K at 3.69 Å. Se1 and Se4 have 1 Ta at 2.37 to 2.38 Å and 4 K at 3.32 to 3.65 Å. Se2, Se6 and Se8 have 1 Se at 2.39 to 2.43 Å, 1 Ta at 2.59 to 2.64 Å (Se–Se–Ta 63 to 64°) and 2 K at 3.37 to 3.61 Å. Se3 has 1 As at 2.42 Å, 1 Ta at 2.66 Å (As–Se–Ta 105°) and 2 K at 3.50 and 3.65 Å. Se5 has 1 Se at 2.43 Å, 2 Ta at 2.64 and 2.92 Å and 3 K (1 at 3.69, 1 at 3.94 and 1 at 3.95 Å). Se7 and Se9 have 1 Se at 2.39 to 2.41 Å, 2 Ta at 2.61 to 2.87 Å and 2 K at 3.58 to 4.03 Å. Se10 has 1 As at 2.40 Å, 1 Ta at 2.63 Å (As–Se–Ta 93°) and 1 K at 3.96 Å. Se11 has 1 As at 2.47 Å, 1 Ta at 2.71 Å (As–Se–Ta 89°) and 3 K (1 at 3.73, 1 at 3.85 and 1 at 4.06 Å). The shortest Ta–Ta distance is 3.71 Å.", "Formation energy: −0.735 eV per atom, from bcc K (space group Im-3m), bcc Ta (space group Im-3m), grey As (space group R-3m) and trigonal Se (space group P3_121).", "Magnetism: no moments survive from a start with parallel spins.", "Band gap (PBE): 1.20 eV, indirect, from a point near k = (0, 0.66, 0) to a point near k = (0.89, 0, −0.56). The least direct gap is 1.26 eV, at a point near k = (0.73, 0, 0.42). Here k is in the reciprocal axes of the conventional cell."]}, "run_times": {"this_calculation": ["The learned potential PET-MAD, first guess at the structure, which DFT may not use (34 atoms): 11 s on 4 vCPUs (Intel Xeon).", "PBE single point, 2 runs (34 atoms): 21 s (12 k-points, spin-polarised) and 25 s (48 k-points) on 16 vCPUs.", "PBE relaxation (34 atoms, 12 k-points, 10 steps): 23 s on 16 vCPUs (AMD EPYC).", "PBE single point with band energies, 3 runs (34 atoms, 12 k-points): from 45 s (bands at 50 k-points) to 54 s (bands at 60 k-points) on 16 vCPUs, summing to 2.4 min.", "Together these used 58 vCPU-minutes."]}}